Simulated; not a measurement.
{"step": "Si3H8* + Cl* → SiH3SiH2SiH2* + HCl*", "covered_by": "Cl*, 14 in the cell, or 10.3 a nm²", "face": "C54-TiSi₂(111)", "about": "Part of a network of reactions for the thermal atomic layer deposition of TiSi2 on itself. The slab was cut from the crystal at rev-vdW-DF2's lattice (a = 4.805, b = 8.267, c = 8.541 Å), and is 6.9 Å thick, with its lowest 42% of atoms held and Si outermost. In rev-vdW-DF2 it had the lowest surface energy of 26 endings of 9 low-index faces that aren't polar, each in its smallest cell, at chemical potentials midway between those of the film's equilibria with its two neighbouring solids. In rev-vdW-DF2's tests of this slab with Cl, CO and an adatom, a finer k-mesh than the energies' moved an energy of adsorption by up to 0.01 eV (1.1%), a wider cell (where the site was the same) by 0.006 eV (0.5%), and more held layers by 0.04 eV (3.5%), where the percentages are of those energies' mean size. The film is taken to be this form of the crystal, though it may grow in another, or be amorphous.", "method": "Plane-wave PAW DFT in our DFT code. rev-vdW-DF2 made the structures and vibrations, from starts that learned potentials proposed, and r²SCAN+rVV10, optB88-vdW and RPBE are single points on those structures. optB88-vdW is close kin to rev-vdW-DF2, so their agreement shows little. RPBE has no dispersion, so it binds large fragments too weakly, to the slab and to each other. A star marks what is adsorbed. Energies are electronic, with no zero-point energy unless they say so. PET-MAD ran with D3 dispersion. The slab is Ti24Si48, with its lowest 30 atoms held, in a cell of 1.36 nm² by 25 Å, with a dipole correction. Its k-mesh is 2×2 shifted for structures and 3×3 for energies, which are extrapolated from a Gaussian smearing of 0.2 eV. Each energy had a search for lower electronic states. rev-vdW-DF2's also tested for a magnet, and the other methods have spin only where it found one. In a bond or a structure the slab's atoms are marked (s) and the layer's (l), and z is from the slab's highest atom under the layer alone. Atoms count as bonded within 1.22 times the sum of their covalent radii plus 0.1 Å, and hollows of different stacking aren't told apart. Wavenumbers are with the slab held still, so by the reduced mass the stretch of a bond to one of its atoms is too low, by up to about half where that atom is much the lighter. The layer is held still too, so the stretch of a heavy atom's bond to one of its light atoms can be several times too low. The layer's copies are spectators, and whatever the equation names is added to them. Every structure has that same count, which stay whole on the slab but are arranged anew, and its energy is taken against the layer alone, as its own search arranged it, which needn't be the lowest way. What is added can squeeze the spectators into the rest of a small cell, which can cost more than on a wide face at this coverage. Only a metal atom that is added, bare or in a complex, may bond to spectators, and not if one of its ligands is their like. Any other bond to one counts as another species, and so as another step. Whether such a layer would form, or last at a process's temperature, isn't tested here. Each reactant and product is at its lowest found, in a cell of its own with the whole layer. But Si3H8* was sought by landing the free molecule, so a lower form may lie behind a barrier. A path may pass through such a form, and the values still count from the given one.", "the_layer_alone_in_rev-vdW-DF2": {"copies_by_their_bonds": {"Cl to 1 Si and 1 Ti": 6, "Cl to 1 Si": 6, "Cl to 1 Si and 2 Ti": 2}, "it_rebuilds_the_face": "It moves atoms of the slab by up to about 1.6 Å."}, "search": "The learned potential PET-MAD began 36 scans and 80 guesses with the bonds half made, tried tops in 144 further arrangements of the spectators, and refined the lowest. DFT tried 1 of its lowest paths, and a lower one may exist. Moves between sites, of the spectators too, are taken to be faster than the step.", "known_errors": ["Against 15 barriers of small molecules on Ru, Rh, Ir and NiAl, derived from measurements (three are those of functionals that match molecular beams, one of them RPBE), the mean absolute error was 0.41 eV (46% of the mean size) in rev-vdW-DF2, 0.50 (55%) in r²SCAN+rVV10, 0.35 (39%) in optB88-vdW and 0.16 (18%) in RPBE. On average rev-vdW-DF2 put the 7 from the gas 0.56 eV (77%) too low, the 5 splittings on the surface 0.29 eV (31%) too low and the 3 recombinations 0.28 eV (22%) too high. In rev-vdW-DF2, 29 differences between them of over 0.2 eV (0.87 on average) were 58% off, and 86% had the right sign. So rev-vdW-DF2 missed our pass mark (0.2 eV and 25%, with differences under 50% off and 85% right in sign). RPBE met it. Trends between faces are barely tested. No measured case had a halogen, a precursor or a large ligand, or was on Mo or a silicide.", "That check is of clean faces. Among spectators only two values were checked, water's binding among O on Ru and CO's barrier to burning among O on Rh (with 0.44 of a layer, against the measured 0.5), and the mean absolute error was 0.18 eV (20% of the mean size) in rev-vdW-DF2, 0.33 (37%) in r²SCAN+rVV10, 0.18 (21%) in optB88-vdW and 0.27 (30%) in RPBE. These are too few for a pass.", "A lower arrangement may exist. A fragment that is no step's reactant has seldom had such a start.", "Of 161 random states and tops on covered faces, a search twice as long from another seed found one lower by over 0.1 eV for 29 (18%), by 1.12 eV at most, and only a higher one for 25. It found one for 1 of the 2 that had none.", "In 14 random cases with no spin in the narrower cells, VASP's r²SCAN+rVV10 gave the saddles' heights over their two ends within 0.008 eV of this program's on average (1.0% of their mean size), and 0.04 eV at worst."], "outcome": "The top is a saddle that was converged on DFT's forces, with a negative curvature along its mode. DFT relaxations from its two sides gave the structures before and after it. Those could stop at 0.05 eV/Å, so either may be a shelf and no true minimum.", "top_above_the_reactants_eV": {"covered": {"rev-vdW-DF2": 3.0, "r²SCAN+rVV10": 3.38, "optB88-vdW": 2.95, "RPBE": 3.58, "range": "0.63 eV, 20% of their mean size (0.43 eV without RPBE)"}, "clean": {"rev-vdW-DF2": 1.18, "r²SCAN+rVV10": 1.35, "optB88-vdW": 1.21, "RPBE": 1.12}}, "top_above_the_products_eV": {"covered": {"rev-vdW-DF2": 2.1, "r²SCAN+rVV10": 2.46, "optB88-vdW": 1.97, "RPBE": 2.37, "range": "0.49 eV, 22% of their mean size (0.49 eV without RPBE)"}, "clean": {"rev-vdW-DF2": 0.54, "r²SCAN+rVV10": 0.69, "optB88-vdW": 0.51, "RPBE": 0.63}}, "reaction_energy_eV": {"covered": {"rev-vdW-DF2": 0.89, "r²SCAN+rVV10": 0.92, "optB88-vdW": 0.98, "RPBE": 1.21, "range": "0.32 eV, 32% of their mean size (0.09 eV without RPBE)", "signs": "agree"}, "clean": {"rev-vdW-DF2": 0.64, "r²SCAN+rVV10": 0.66, "optB88-vdW": 0.7, "RPBE": 0.5}}, "rise_of_the_top_from_the_clean_face_eV": {"r²SCAN+rVV10": 2.82, "optB88-vdW": 2.32, "RPBE": 2.96, "signs": "agree"}, "rates": {"about": "By transition-state theory, at kT/h over the highest in free energy of the top and the two sides, with no tunnelling, diffusion or count of equivalent paths. Where two fragments meet, a constant is per site, and is to be multiplied by both coverages. The adsorbate's atoms vibrate harmonically on a rigid slab, with imaginary modes and those under 50 cm⁻¹ raised to that, which understates the entropy of what is loosely bound. They leave out the layer's own vibrations and the entropy of its arrangements.", "°C": [200, 300, 400], "forward": {"rev-vdW-DF2_zero_point_change_to_the_top_eV": -0.09, "rev-vdW-DF2_prefactor_over_the_top_at_300_°C_per_s": "5.0e+10", "log10_rate_constant_per_s": {"rev-vdW-DF2": [-20.3, -14.9, -11.1], "r²SCAN+rVV10": [-24.4, -18.3, -14.0], "optB88-vdW": [-19.7, -14.4, -10.7], "RPBE": [-26.5, -20.0, -15.4], "range": [6.8, 5.6, 4.7], "range_without_RPBE": [4.7, 3.9, 3.3]}}, "backward": {"rev-vdW-DF2_zero_point_change_to_the_top_eV": -0.08, "rev-vdW-DF2_prefactor_over_the_top_at_300_°C_per_s": "9.4e+10", "log10_rate_constant_per_s": {"rev-vdW-DF2": [-10.5, -6.8, -4.2], "r²SCAN+rVV10": [-14.3, -9.9, -6.8], "optB88-vdW": [-9.1, -5.6, -3.1], "RPBE": [-13.3, -9.1, -6.1], "range": [5.2, 4.3, 3.7], "range_without_RPBE": [5.2, 4.3, 3.7]}}}, "in_rev-vdW-DF2": {"apart": {"Si3H8*": "it lies clear of the slab", "Cl*": "Cl to 1 Si and 1 Ti", "HCl*": "it lies clear of the slab", "SiH3SiH2SiH2*": "Si to 1 Si and 1 Ti; H to 1 Ti"}, "along_the_path": {"before": {"eV_against_the_top_on_the_structures_mesh": -1.62, "parting_Si1–H3_Å": 1.49, "forming_H3–Cl12_Å": 2.74, "bonded": "Cl to 1 Si"}, "top": {"eV_against_the_top_on_the_structures_mesh": 0.0, "parting_Si1–H3_Å": 1.84, "forming_H3–Cl12_Å": 1.53, "bonded": "Si to 1 Si and 1 Ti; H to 1 Ti; Cl to 1 Si"}, "after": {"eV_against_the_top_on_the_structures_mesh": -1.58, "parting_Si1–H3_Å": 4.23, "forming_H3–Cl12_Å": 1.31, "bonded": "Si to 1 Si and 1 Ti; H to 1 Ti"}}, "at_the_top": {"bonds_to_the_slab_Å": {"Si1–Si(s)": [2.56], "Si1–Ti(s)": [3.08], "H2–Ti(s)": [2.09], "Cl12–Si(s)": [2.54]}, "own_bonds_Å": {"Si1–H2": 1.58, "Si1–H3": 1.84, "Si1–H4": 1.48, "Si1–Si5": 2.41, "Si5–H6": 1.49, "Si5–H7": 1.5, "Si5–Si8": 2.35, "Si8–H9": 1.49, "Si8–H10": 1.5, "Si8–H11": 1.49, "H3–Cl12": 1.53}, "bader_charge_e": -0.26, "bader_charges_e": {"Si1": 1.13, "Si5": 1.31, "Si8": 2.05, "Cl12": -0.41}, "work_function_eV": {"the_layer_alone": 5.46, "with_it": 5.34}, "wavenumbers_cm-1": "629i 56 71 98 105 116 125 156 168 234 271 297 364 367 431 446 487 498 634 649 681 713 819 835 876 884 908 915 918 1653 2111 2137 2158 2184 2204 2221", "to_the_nearest_spectators_Å": ["H4–Cl(l) 2.39", "H6–Cl(l) 2.80", "Si1–Cl(l) 2.93"], "structure_Å": "Si1 0.00 0.00 1.04; H2 -0.67 1.19 0.25; H3 1.35 -1.25 1.13; H4 -1.17 -0.78 1.51; Si5 0.85 0.90 3.11; H6 1.01 2.37 3.02; H7 -0.29 0.61 4.04; Si8 2.76 -0.01 4.15; H9 2.44 -1.35 4.70; H10 3.01 0.93 5.28; H11 3.98 -0.08 3.30; Cl12 2.45 -2.16 1.66; Ti(s) -1.49 0.60 -1.59; Si(s) 0.62 -0.80 -1.31; Si(s) 2.97 -1.55 -0.75; Cl(l) -3.35 -1.66 1.90; Cl(l) 0.54 3.95 0.76; Cl(l) 2.36 1.36 -0.06"}}, "notes": ["Si3H8* is bound differently on the clean face (Si to 1 Si and 1 Ti; H to 1 Si and 1 Ti; H to 1 Ti), so the two faces' values are of unlike states."], "doubts": ["Some of these results are doubtful; see the notes after them."], "notes_on_the_results": {"doubts": ["Si3H8*, with the layer, moves an atom of the slab by about 2.13 Å, so it doesn't simply lie on the face as that was cut.", "In rev-vdW-DF2 1 of 4 starts of Si3H8* didn't stay as they were. The lowest of those moved an atom of the surface by 2.3 Å, 0.22 eV above the given state.", "On PET-MAD 18 of 56 starts of Si3H8* broke up, so it may split where it reaches the slab, as most of those starts put it in a ready hole in the layer. Its state is only the lowest that stayed whole.", "In rev-vdW-DF2 2 of 5 starts of Si3H8* on the clean face didn't stay as they were. The lowest of those became SiH3SiHSiH3* + H*, 0.03 eV above the given state, which may be short-lived.", "On PET-MAD 20 of 112 starts of Si3H8* on the clean face broke up, so it may split as it lands. Its state is only the lowest that stayed whole.", "Cl*, with the layer, moves an atom of the slab by about 2.07 Å, so it doesn't simply lie on the face as that was cut.", "HCl*, with the layer, moves an atom of the slab by about 2.01 Å, so it doesn't simply lie on the face as that was cut.", "In rev-vdW-DF2 2 of 4 starts of HCl* didn't stay as they were. The lowest of those moved an atom of the surface by 2.2 Å, 0.10 eV below the given state, which may be short-lived.", "SiH3SiH2SiH2*, with the layer, moves an atom of the slab by about 2.03 Å, so it doesn't simply lie on the face as that was cut.", "The top, with the layer, moves an atom of the slab by about 2.11 Å, so it doesn't simply lie on the face as that was cut."]}, "run_times": ["a search for a fragment's layers with the learned potential PET-MAD (96 atoms): 2,036 s on 16 vCPUs (AMD EPYC).", "anneals by molecular dynamics, and relaxations with a learned potential, and not DFT (86 atoms): 77 s on one shared H100.", "relaxations with a learned potential, and not DFT (86 atoms): 2 s on one shared H100.", "rev-vdW-DF2 relaxation of a slab in our DFT code, 5 runs (86 atoms): 74 to 221 s each on 16 vCPUs (AMD EPYC).", "rev-vdW-DF2 single point on a slab in our DFT code, with a search for lower electronic states, 4 runs (86 to 98 atoms): 26 to 423 s each on 16 vCPUs (AMD EPYC, Intel Xeon).", "a search for a fragment's poses with the learned potential PET-MAD (83 atoms): 1,193 s on 16 vCPUs (AMD EPYC).", "a search for a step's saddles with the learned potential PET-MAD, 2 runs (84 to 98 atoms): 2,199 to 6,237 s each on 16 vCPUs (AMD EPYC, Intel Xeon).", "a search for a fragment's poses among spectators with the learned potential PET-MAD (97 atoms): 544 s on 16 vCPUs (AMD EPYC).", "rev-vdW-DF2 search for a saddle and its ends in our DFT code, with the learned potential PET-MAD choosing the steps (98 atoms): 713 s on 16 vCPUs (AMD EPYC).", "r²SCAN+rVV10 single point on a slab in our DFT code, with a search for lower electronic states, 2 runs (86 to 98 atoms): 183 to 192 s each on 16 vCPUs (AMD EPYC).", "optB88-vdW single point on a slab in our DFT code, with a search for lower electronic states, 2 runs (86 to 98 atoms): 61 to 93 s each on 16 vCPUs (AMD EPYC, Intel Xeon).", "RPBE single point on a slab in our DFT code, with a search for lower electronic states, 2 runs (86 to 98 atoms): 42 to 66 s each on 16 vCPUs (AMD EPYC, Intel Xeon).", "rev-vdW-DF2 force constants of an adsorbate by finite differences in our DFT code, 2 runs (98 atoms): 538 to 1,240 s each on 16 vCPUs (AMD EPYC, Intel Xeon)."]}